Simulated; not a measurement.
{"formula": "ZnSn(SO4)3", "space_group": "R3c", "property": "relaxed structure and formation energy", "method": {"name": "r²SCAN", "program": "dft", "known_error": "On oxides and halides in our tests, it missed measured formation enthalpies by 0.07 eV per atom and volumes by 1% on average. Its competing phases and elements may have used one too. Put on one zero, their energies agreed within 0.13 meV per atom in nine of ten, but about one magnetic run in fifty ended in another state."}, "notes": ["The values with spin–orbit coupling rest on a further run, with no atom moved. All the others leave it out.", "The hull is built from a list of measured and predicted phases of these elements, in the same method. Most of those were relaxed by a learned potential and then loosely by DFT, which in a few left the potential's cell as it was.", "A label such as O1 counts that element's sites, in the structure's order.", "Our list of phases has no other structure of this formula, so none was compared.", "The relaxed crystal is itself among the listed phases, one from the Materials Project.", "The gap in r²SCAN is typically 20 to 30% too narrow, by our tests."], "structure": {"cell": {"a": 8.651, "c": 21.581}, "sites": [["Zn", "6a", 0, 0, -0.0067], ["Sn", "6a", 0, 0, 0.21], ["S", "18b", -0.0027, 0.2907, 0.1023], ["O", "18b", 0.0138, 0.1872, 0.7705], ["O", "18b", -0.0103, 0.1891, 0.0482], ["O", "18b", 0.1477, 0.4526, 0.8277], ["O", "18b", 0.161, 0.4606, 0.1048]], "relaxed_in": "r²SCAN", "before_relaxation": {"source": "a calculated one from the Materials Project", "space_group": "R3c", "cell": {"a": 8.73, "c": 22.577}, "sites": [["Zn", "6a", 0, 0, 0], ["Sn", "6a", 0, 0, 0.2063], ["S", "18b", 0.0035, 0.2934, 0.1023], ["O", "18b", 0.0259, 0.1972, 0.7636], ["O", "18b", 0.0295, 0.2106, 0.0505], ["O", "18b", 0.1542, 0.4496, 0.8242], ["O", "18b", 0.1562, 0.4671, 0.112]]}}, "values": {"formation_energy_eV_per_atom": -1.495, "energy_above_hull_meV_per_atom": 0, "cohesive_energy_eV_per_atom": 4.3, "band_gap_eV": 3.42, "gap_is_direct": true, "least_direct_gap_eV": 3.42, "density_g_per_cm3": 3.36, "volume_Å3_per_atom": 13.71, "magnetic_order": "none", "formation_energy_with_spin_orbit_eV_per_atom": -1.494, "band_gap_with_spin_orbit_eV": 3.43, "least_direct_gap_with_spin_orbit_eV": 3.43, "dimensions_of_bonding": 3, "is_polar": true, "nearest_neighbours_Å": {"S–O": 1.44, "Sn–O": 2.04, "Zn–O": 2.04}, "neighbours": {"Zn": "6 O (3 at 2.04 and 3 at 2.06 Å) [ZnO₆ octahedron, angles 84 to 97°]", "Sn": "6 O at 2.04 Å [SnO₆ octahedron, angles 83 to 96°]", "S": "4 O (2 at 1.44, 1 at 1.50 and 1 at 1.51 Å)", "O1 and O3": "1 S at 1.50 to 1.51 Å and 1 Sn at 2.04 Å (S–O–Sn 139 to 150°)", "O2 and O4": "1 S at 1.44 Å and 1 Zn at 2.04 to 2.06 Å (S–O–Zn 146 to 161°)"}, "lowest_mixture_of_other_formulas": [{"formula": "Sn(SO4)2", "space_group": "Pbca", "share_of_atoms": 0.647, "formation_energy_eV_per_atom": -1.45, "structure_is_from": "the Materials Project"}, {"formula": "ZnSO4", "space_group": "Pnma", "share_of_atoms": 0.353, "formation_energy_eV_per_atom": -1.566, "structure_is_from": "the Materials Project"}], "energy_above_that_mixture_meV_per_atom": -5}, "notes_on_the_results": {"notes": ["DFT reaches this structure both by itself and after a learned potential has taken the relaxation's first steps. No distortion of lower symmetry was looked for, except any that an order of spins or orbitals brings, so the crystal may be unstable against one.", "Through its 6 O, Zn shares corners with 6 S. Through its 6 O, Sn shares corners with 6 S. Through its 4 O, S shares corners with 2 Zn and 2 Sn.", "The formation energy is relative to hcp Zn, grey Sn, orthorhombic S₈ and O₂ molecules.", "No moments survive from a start with parallel spins.", "The band gap is direct, at Γ."]}, "run_times": {"relaxation_and_ground_state": ["The learned potential PET-MAD, first guess at the structure, which DFT may not use (34 atoms): 26 s on 4 vCPUs (AMD EPYC).", "r²SCAN single point (34 atoms, 3×3×3 k-mesh, spin-polarised): 3 s on one H100 GPU.", "r²SCAN single point, 3 runs (34 atoms): from 9 s (16 k-points) to 29 s (25 k-points, spin-polarised) on 4 vCPUs, summing to 62 s.", "r²SCAN relaxation, 2 runs (34 atoms): 21 s (16 k-points, 7 steps) and 97 s (3×3×3 k-mesh, 10 steps) on 4 vCPUs (Intel Xeon).", "r²SCAN relaxation (34 atoms, 3×3×3 k-mesh, 8 steps): 19 s on 16 vCPUs (AMD EPYC).", "r²SCAN single point with band energies, 2 runs (34 atoms, 3×3×3 k-mesh): 22 s (bands at 3 k-points) and 55 s (bands at 35 k-points) on 4 vCPUs (Intel Xeon).", "r²SCAN+SOC single point with band energies (34 atoms, 16 k-points, bands at 8 k-points): 17 s on 16 vCPUs (AMD EPYC).", "Together these used 28 vCPU-minutes and 3 s of an H100."]}}